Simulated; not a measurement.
{"formula": "HgRh2Se4", "space_group": "Fd-3m", "property": "point defect", "of": {"defect": "Se vacancy"}, "method": {"name": "r²SCAN supercell at one k-point, searched from several starting structures in PBEsol, corrected for its size, and set against HSE06's band edges", "program": "VASP 6.6.1, with our DFT code for the band edges and the permittivity, and pydefect 0.10.1 for the correction", "known_error": "Seven anion vacancies' levels were 0.6 eV from measured ones on average; formation energies were 0.5 eV off for Schottky and Frenkel pairs, nearly all in halides, and a like calculation of neutral oxygen vacancies was 0.8 eV off."}, "notes": ["Charges from +2 to 0 were calculated, in a supercell of 56 atoms whose images lie 10.7 Å apart. There, at one mean-value k-point, away from Γ, VASP relaxed eight defect structures with PBEsol, and then, with r²SCAN, the best at each charge that the defect held. A relaxation stops, often at its first step in the second functional, once it is predicted to gain under 4 meV more in the first or 8 meV in the second, and that gain is counted. One that runs out of steps may have up to 50 meV left. The size correction (after Kumagai and Oba) uses a static permittivity of 19.0, from our DFT code's perturbation theory with r²SCAN. That functional gives this crystal a direct gap of only 0.50 eV, so the permittivity is a rough one, from a coarse k-mesh that avoids the points of high symmetry."], "caution": "Some of these results are doubtful; see the notes after them.", "values": {"host_band_gap_eV": 0.95, "stable_charges": [0], "further_charges_may_be_stable": true, "transition_levels": [], "formation_energy_with_fermi_level_at_valence_band_top_eV": {"+2": 1.75, "+1": 1.72, "0": 0.85}, "formation_energy_with_fermi_level_in_mid_gap_eV": 0.85, "growth_for_these_energies": {"favours_the_defect": "most", "chemical_potentials_from_elements_at_0_K_eV": {"Se": -0.63}, "in_equilibrium_with": ["elemental Hg", "solid HgRh₄Se₈ (structure by analogy)", "solid RhHg₄ from OQMD"]}, "opposite_growth": {"chemical_potentials_from_elements_at_0_K_eV": {"Se": -0.52}, "in_equilibrium_with": ["elemental Hg", "solid HgSe from the Materials Project"], "adds_to_formation_energy_eV": 0.11}}, "structure": {"origin_choice": 2, "cell": {"a": 10.717}, "sites": [["Hg", "8a", 0.125, 0.125, 0.125], ["Rh", "16d", 0.5, 0.5, 0.5], ["Se", "32e", 0.268, 0.268, 0.268]], "relaxed_in": "r²SCAN", "starting_structure": "a calculated one, made by putting other elements into a structure from the Materials Project or the Crystallography Open Database and relaxing it with the learned potential PET-OMat"}, "ground_state": {"method": "r²SCAN", "program": "our DFT code", "energy_above_hull_meV_per_atom": 2, "magnetic_order": "none"}, "notes_on_the_results": {"notes": ["Aligned by the mean electrostatic potential, HSE06's valence-band top lies 0.28 eV below r²SCAN's, and its conduction-band bottom 0.26 eV above r²SCAN's, whose gap is 0.40 eV with the supercell's settings. These values leave out spin–orbit coupling, which narrows the ground state's gap by 0.09 eV. Unless it is said below, a deep level stays put while those edges move, so its depth changes by that edge's shift.", "The defect is neutral at every Fermi level, with no level in the gap.", "At a charge of 0, one Hg atom nearby moves 1.9 Å towards the site, and then has 3 Rh at 2.87 to 2.91 Å.", "These energies put the crystal 2 meV per atom above its competing phases of other formulas, which is within the functional's error, so it is taken as level with them, which narrows the chemical potentials' range or fixes them.", "No run was made at a negative charge, since the search stops where PBEsol shows no level of the defect's own for more electrons, so such a state isn't ruled out.", "At a charge of +2 and +1, where it isn't stable, the last carriers may be the band's own, which only so small a cell holds near the defect. Only the nearest neighbours are listed, so longer bonds may be left out.", "The remaining notes are on the crystal's structure and ground state.", "In r²SCAN, a gap as narrow as this crystal's is often half the real one, or less."]}, "run_times": {"this_property": ["Our DFT code, r²SCAN single point (14 atoms, 3×3×3 k-mesh): 9 s on 4 vCPUs (Intel Xeon).", "Our DFT code, HSE06 single point with band energies (14 atoms, 4×4×4 k-mesh, bands at 2 k-points): 2.0 min on 16 vCPUs (Intel Xeon).", "Our DFT code, HSE06 single point (14 atoms, 4×4×4 k-mesh): 22 s on 16 vCPUs (AMD EPYC).", "Our DFT code, r²SCAN single point with band energies (14 atoms, 4×4×4 k-mesh, bands at 4 k-points): 17 s on 4 vCPUs (Intel Xeon).", "Our DFT code, r²SCAN DFPT permittivity and Born charges with their ground state (14 atoms, 3×3×3 k-mesh): 8.6 min on 4 vCPUs (Intel Xeon).", "Our DFT code, r²SCAN DFPT Γ-point phonons with their ground state (14 atoms, 3×3×3 k-mesh): 14 min on 16 vCPUs (Intel Xeon).", "pydefect, finite-size charge corrections, 7 runs: 2 to 3 s each on 4 vCPUs, summing to 17 s.", "Its runs, timed or not, include those on the perfect crystal, and any on an element, but not those behind its hull of competing phases."]}}